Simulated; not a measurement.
{"formula": "Cu2U3O8(CO3)2(OH)2·4H2O", "space_group": "P-1", "property": "magnetic ground state among collinear orders", "method": {"name": "r²SCAN+U+rVV10 (U = 3 eV on Cu)", "program": "dft", "known_error": "It can choose the wrong order, or give one to a crystal that really has none, and on three antiferromagnets of divalent Cu in our tests, r²SCAN with a U made the strongest coupling 1.3 to 1.9 times the measured one."}, "notes": ["The moments are spins alone, and a site's is that within a sphere whose radius is about 0.4 of its atom's shortest bond.", "A label such as O2 counts that element's sites, in the structure's order.", "The values with spin–orbit coupling rest on a further run, with no atom moved and the spins started along c. All the others leave it out.", "In our tests on ten oxides and oxychlorides of divalent Cu, the gap in r²SCAN with a U missed measured ones by 0.4 eV on average, and was from 1.0 too narrow to 0.4 too wide.", "With spin–orbit coupling a gap in r²SCAN+U+rVV10 is usually too narrow, so it needn't be nearer the real one than the gap without."], "caution": "Some of these results are doubtful; see the notes after them.", "structure": {"cell": {"a": 6.898, "b": 7.722, "c": 7.715, "alpha": 90.09, "beta": 91.59, "gamma": 94.32}, "sites": [["Cu", "2i", 0.2643, 0.4964, 0.4939], ["U", "1a", 0, 0, 0], ["U", "2i", 0.4834, 0.862, 0.8033], ["H", "2i", 0.1667, 0.6685, 0.2206], ["H", "2i", 0.1826, 0.3207, 0.7741], ["H", "2i", 0.3234, 0.4875, 0.8226], ["H", "2i", 0.3679, 0.5999, 0.1837], ["H", "2i", 0.5258, 0.2426, 0.5403], ["C", "2i", 0.0278, 0.23, 0.3187], ["O", "2i", 0.0045, 0.8054, 0.1373], ["O", "2i", 0.0359, 0.3344, 0.4455], ["O", "2i", 0.1352, 0.8409, 0.7419], ["O", "2i", 0.178, 0.1857, 0.2391], ["O", "2i", 0.2511, 0.5749, 0.2495], ["O", "2i", 0.2865, 0.4022, 0.7311], ["O", "2i", 0.3154, 0.013, 0.991], ["O", "2i", 0.4615, 0.679, 0.5592], ["O", "2i", 0.4452, 0.665, 0.9318], ["O", "2i", 0.5181, 0.0541, 0.6733]], "relaxed_in": "r²SCAN+U+rVV10 (U = 3 eV on Cu)", "starting_structure": "a measured one from the Crystallography Open Database"}, "values": {"magnetic_order": "ferromagnetic", "kind_of_order_is_decided_in_this_method": false, "net_moment_μB_per_formula_unit": 2.0, "magnetisation_T": 0.057, "site_moments_μB": {"Cu": 0.75, "O2": 0.04}, "with_spin_orbit": {"sizes_of_spin_moments_μB": {"Cu": 0.75}, "net_spin_moment_μB_per_formula_unit": 1.99}, "without_it_on_the_same_k_points": {"sizes_of_spin_moments_μB": {"Cu": 0.75}, "net_spin_moment_μB_per_formula_unit": 2.0}, "list_of_orders": [{"order": "spins opposed in all of the Cu–Cu pairs at 3.25 Å, none at 3.65 Å and all at 7.72 Å", "energy_meV_per_magnetic_atom": -0.1}, {"order": "spins opposed in all of the Cu–Cu pairs at 3.25 Å, none at 3.65 Å and none at 7.72 Å", "energy_meV_per_magnetic_atom": -0.1}, {"order": "spins opposed in all of the Cu–Cu pairs at 3.25 Å, none at 3.65 Å and half at 7.72 Å", "energy_meV_per_magnetic_atom": -0.1}, {"order": "spins opposed in none of the Cu–Cu pairs at 3.25 Å, none at 3.65 Å and half at 7.72 Å", "energy_meV_per_magnetic_atom": -0.1}, {"order": "parallel spins", "energy_meV_per_magnetic_atom": 0}]}, "ground_state": {"method": "r²SCAN+U+rVV10", "program": "dft", "energy_above_hull_meV_per_atom": 0}, "notes_on_the_results": {"notes": ["By their coarse meshes of k-points, the list's energies can be several meV off.", "The lowest orders that were compared lie within 1 meV per magnetic atom of each other, so in this method the crystal would order only below about 10 K, if at all, unless other pairs of spins couple more strongly.", "The magnetic order is undecided, since the lowest states are too close to rank with confidence. One of them has opposed spins and no net moment, and the values are for another.", "No state is clearly lower than this one, of those found from 17 collinear starts. The list's distances and energies, per Cu, are from rougher runs with fewer k-points, on the structure relaxed from parallel spins. With the full k-points, and relaxed only where that promised a gain, the best other state lies 0.1 meV per Cu lower. That is so slight that parallel spins are shown by convention. The gap depends on the order: in r²SCAN+U+rVV10 and on the same k-points, another state, with opposed spins and no net moment, has a gap that is 0.05 eV wider. The list leaves out further states, from 0.0 up.", "The electrons with a U may settle in several states, and this is the lowest that a search found in this cell."]}}